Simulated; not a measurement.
{"film": "amorphous In–Ga–Zn oxide (In:Ga:Zn = 4:1:1)", "defect": "one H in an oxygen vacancy", "method": "Plane-wave PAW DFT in VASP 6.6.1, with the potentials In_d, Ga_d_GW, Zn, O and H, at 450 eV, in a periodic amorphous cell of about 72 metal atoms, made self-consistent at the one k-point (¼, ¼, ¼). Each run begins with a rough one in PBEsol, which in a charged cell gives a BRMIX warning, as it starts from neutral atoms. Every run is a single point at a structure that r²SCAN relaxed in our DFT code, in a cell that a learned potential had quenched. A defect's structure is a minimum from a search about one site. It needn't be the lowest there, nor its charge the stable one. The cell has one defect for about 100 O, and a uniform background cancels any charge. Its O are matched to the perfect film's by the least movement, which also names any vacant site, and a distance from the defect is from the nearest of that site and its H. r²SCAN and LAK are meta-GGAs, and HSE06 is a screened hybrid. A shift is a core electron's binding energy, as XPS sees it, less its element's mean in the perfect cell. An initial-state shift has no hole, and is that of the depth of r²SCAN's 1s level, for the metals too. A shift with the hole comes from the cost in total energy of taking an electron from one atom's O 1s, In 3d, Ga 2p or Zn 2p shell and out of the cell, while the valence electrons relax, without spin, and the atoms and the other core electrons are held. That cost less the 1s level's depth is set against its mean over eight O, or two atoms of that metal, drawn at random from the perfect cell, and the difference is added to the initial-state shift. A defect's cell is aligned with the perfect one on the levels of the half of the atoms that lie furthest from the defect. The atoms described are any hydroxyl's O, the nearest metal to any H on metal and, where electrons are trapped, the nearby metal or pair of metals whose spheres gain most s electrons in r²SCAN. Beside an H, those must also match the metals that hold the electrons in our DFT code. If that leaves no O or no metal, the most changed one is added, which is that within 4 Å whose 1s level the defect moves most, up or down. In, Ga and Zn count as bonded to O within 2.65, 2.35 and 2.5 Å, and to H within 2.45, 2.2 and 2.25, and H to O within 1.3.", "film's_making": "The film is modelled by 7 cubic, periodic and stoichiometric cells of 174 atoms, with no surface and no hydrogen of their own. A learned potential cooled each from a melt, at 10 K/ps from 1,900 to 700 K, at no pressure. 1 more of this film's cells was dropped for beginning to crystallise. r²SCAN relaxed the cells to zero pressure, though a cube keeps a shear stress of about 1 GPa, and aged them: it put a vacancy (neutral, and +2) or a proton at each O, or a hydride beside each metal atom, relaxed, undid that and relaxed again, and kept any form that was over 0.04 eV lower with no O–O or metal–metal bond. A wider search can still find lower ones. A sputtered or ALD film isn't made so, and its structure may differ.", "known_errors": "An initial-state shift can have the wrong sign beside a defect: in our first 450 or so defects, r²SCAN's hole added 0.4 to 1.0 eV at a hydroxyl, and took 0.3 to 1.0 eV from a metal with trapped electrons, 0.2 ± 0.1 from a hydride's metal and 0.1 ± 0.2 from an O beside a vacancy. Beside a charged defect that was alone, with no free carriers, the shifts would be roughly 0.2 eV higher for each positive charge and lower for each negative one, which can be 100% of them, and that isn't added. The few drawn atoms leave the zero of the shifts with a hole unsure by about 0.04 eV, or 8% of a shift of 0.5 eV. In five defects' cells, a cutoff of 600 eV or four k-points moved r²SCAN's shifts by at most 0.01 eV, or 2% of their mean size. Between gases, such shifts were within about 5% of those of PySCF with all electrons, though each metal had only two or three gases. No larger cell was tried, and no second code has repeated a film.", "lab_check": "Against hydroxyls' measured O 1s shifts in eight crystalline hydroxides and oxyhydroxides, r²SCAN's were 14% (0.16 eV) off on average, mostly too small, which passes our bar of 25%. LAK's and HSE06's were 12% off. In amorphous InGaZnO₄, ZnGa₂O₄ and ZnAl₂O₄, seven separations of O 1s from a metal's line, less the same in that metal's own oxide, were 92% (0.23 eV) off in r²SCAN, which misses that bar, though the sources themselves scatter by 0.1 to 0.3 eV. The shifts of metal–metal bonds in GaSe and InSe had the right sign and were 33% too small, but are too few for a test. No shift at a vacancy or a hydride was checked.", "series": "XPS shifts: single H atoms in oxygen vacancies in amorphous In–Ga–Zn oxide (In:Ga:Zn = 4:1:1)", "cell": {"name": "cell 5, site 103", "atoms_with_no_defect": "In48 Ga12 Zn12 O102", "side_Å": 13.17, "film's_density_g/cm³": 6.37}, "charge": "−1", "hydrogen_is": "H on metal", "metals_about_the_vacant_site_in_the_perfect_film": "In3", "atoms_within_4_Å_of_the_defect_or_described_below,_by_their_numbers_in_this_cell,_xyz_in_Å": "the vacant site: 0.27 -0.10 0.00; H 173: 0.00 0.00 0.00; In 22: -1.19 -1.00 1.27; In 47: 0.74 1.81 -0.49; In 1: 0.48 -1.90 -1.41; O 92: 2.17 1.49 0.95; O 111: 2.48 -0.99 -1.22; O 158: -1.08 -0.95 -2.42; O 165: -2.80 0.12 0.22; O 100: -0.89 -2.73 0.03; O 93: -0.81 1.88 -2.03; O 140: 0.36 -1.81 2.49; In 29: 3.24 -0.39 0.71; In 5: -2.42 0.56 -1.82; O 102: -1.59 0.67 2.57; O 120: -0.66 3.13 0.45; O 87: 1.89 2.01 -2.26; O 160: 1.79 -3.24 -0.18; In 45: -2.35 2.24 1.33; Zn 71: 2.77 0.16 -2.67; In 0: 0.65 -3.62 1.42; Ga 52: 3.51 -1.58 3.21", "about_this_form": ["Its H is bonded as at charge +1, and metals nearby trap the two further electrons. Except in Ga-rich films with no In, such forms nearly always lie over their site's form at +1 in HSE06, even with the Fermi level at the conduction edge.", "The film doesn't go back once this defect is undone, so its changes include a lasting rearrangement."], "atoms": [{"line": "O 1s of atom 160", "is": "the most changed O within 4 Å", "neighbours_(and_how_many_O_each_metal_has)": "In at 2.01 Å (5 O), In at 2.05 Å (6 O), In at 2.24 Å (5 O)", "from_the_defect_Å": 3.49, "in_the_perfect_film": "Ga at 1.94 Å (5 O), In at 2.11 Å (5 O), In at 2.13 Å (5 O)", "moved_from_there_Å": 2.19, "initial-state_shift_in_r²SCAN_eV": -0.89, "of_which_the_change_from_the_perfect_film_eV": -0.8, "shift_with_the_hole_eV": {"r²SCAN": -0.94, "LAK": -0.95, "HSE06": -0.99}}, {"line": "In 3d of atom 22", "is": "the nearest metal to an H on metal", "neighbours": "O at 2.13, 2.15, 2.16, 2.16 and 2.22 Å; H at 2.01 Å; nearest metal In at 3.19 Å", "from_the_defect_Å": 2.01, "in_the_perfect_film": "O at 2.11, 2.16, 2.17, 2.17, 2.23 and 2.27 Å; nearest metal In at 3.19 Å", "moved_from_there_Å": 0.06, "initial-state_shift_in_r²SCAN_eV": 0.08, "of_which_the_change_from_the_perfect_film_eV": 0.13, "shift_with_the_hole_eV": {"r²SCAN": -0.04, "LAK": -0.04, "HSE06": -0.03}}, {"line": "In 3d of atom 29", "is": "a metal with a share of the trapped electrons", "neighbours": "O at 2.16, 2.18, 2.30 and 2.50 Å; nearest metal Ga at 2.78 Å", "from_the_defect_Å": 3.07, "in_the_perfect_film": "O at 2.09, 2.11, 2.12, 2.24 and 2.32 Å; nearest metal Ga at 3.04 Å", "moved_from_there_Å": 0.32, "s_electrons_gained_in_r²SCAN": 0.15, "initial-state_shift_in_r²SCAN_eV": 0.58, "of_which_the_change_from_the_perfect_film_eV": 0.13, "shift_with_the_hole_eV": {"r²SCAN": -0.02, "LAK": 0.0, "HSE06": -0.05}}, {"line": "Ga 2p of atom 52", "is": "a metal with a share of the trapped electrons", "neighbours": "O at 1.86, 1.91 and 1.96 Å; nearest metal In at 2.78 Å", "from_the_defect_Å": 4.8, "in_the_perfect_film": "O at 1.91, 1.93, 1.94, 1.97 and 2.09 Å; nearest metal In at 3.04 Å", "moved_from_there_Å": 0.3, "s_electrons_gained_in_r²SCAN": 0.13, "initial-state_shift_in_r²SCAN_eV": 0.41, "of_which_the_change_from_the_perfect_film_eV": 0.19, "shift_with_the_hole_eV": {"r²SCAN": -0.2, "LAK": -0.24, "HSE06": -0.23}}], "other_atoms_within_4_Å": {"columns": "the atom (and its neighbours), its distance from the defect in Å, its initial-state shift in r²SCAN, and the change in that from the perfect film, in eV", "rows": ["In 47 (4 O and 1 H, was 5 O) 2.02 0.49 0.46", "In 1 (5 O and 1 H, was 5 O) 2.29 -0.17 -0.03", "O 92 (In2Zn) 2.66 -0.02 0.00", "O 111 (In3Zn) 2.68 0.24 -0.38", "O 158 (In3) 2.81 -0.41 -0.22", "O 165 (In3Ga) 2.81 0.53 0.02", "O 100 (In3Zn) 2.88 0.01 -0.40", "O 93 (In4) 2.88 0.21 0.16", "O 140 (In3, was In4) 3.02 -0.24 -0.11", "In 5 (5 O) 3.08 0.33 0.00", "O 102 (In4) 3.10 0.16 0.00", "O 120 (In3Zn) 3.23 0.29 0.00", "O 87 (In3Zn) 3.49 0.16 0.00", "In 45 (6 O) 3.51 0.32 0.00", "Zn 71 (4 O) 3.67 -0.07 -0.20", "In 0 (5 O) 3.82 -0.25 -0.45"]}, "initial-state_shifts_in_r²SCAN_of_the_cell's_101_O": {"mean_change_from_the_perfect_film_of_the_11_within_4_Å_eV": -0.16, "greatest_eV": {"here": 0.77, "at_the_same_sites_in_the_perfect_film": 0.86}, "number_over_+0.8_eV": {"here": 0, "at_the_same_sites_in_the_perfect_film": 1}}, "rough_addition_to_the_shifts_beside_the_defect_if_it_were_alone,_with_no_background_or_free_carriers,_as_a_point_charge_in_the_film's_calculated_static_permittivity_eV": -0.19, "mean_seconds_for_one_hole_on_16_vCPUs,_with_the_last_two_starting_from_r²SCAN's_orbitals": {"the start in PBEsol": 298, "r²SCAN": 503, "LAK": 701, "HSE06": 3268}, "run_times": ["r²SCAN ground state, with core levels and field gradients, in VASP, 2 runs (174 atoms): 583 to 979 s each on 16 vCPUs (AMD EPYC, Intel Xeon).", "single points with a core hole in r²SCAN, then LAK, then HSE06, in VASP, 4 runs (174 atoms): 3,554 to 5,396 s each on 16 vCPUs (AMD EPYC, Intel Xeon).", "LAK ground state, with core levels and field gradients, in VASP (174 atoms): 1,163 s on 16 vCPUs (Intel Xeon).", "HSE06 ground state, with core levels and field gradients, in VASP (174 atoms): 3,165 s on 16 vCPUs (AMD EPYC)."]}